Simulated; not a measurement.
{"formula": "Ti3Ni2Si3", "space_group": "Cmcm", "property": "electric field gradients and quadrupole couplings", "method": {"name": "r²SCAN", "program": "our DFT code", "known_error": "In our tests on 74 crystals, 83 quadrupole couplings of various elements lay typically 10% from the measured ones, and within 25% four times in five, though small ones can be far off."}, "notes": ["The gradients are for atoms at rest. Vzz is the tensor's principal value of largest size. A coupling is the size of eQVzz/h, for the isotope's tabulated quadrupole moment Q (Stone, IAEA, INDC(NDS)-0833, 2021). A site's number counts its element's sites in the structure's order.", "The gradient at Ni is less sure than the known error says. In our repeats of gradients over 0.3 × 10²¹ V/m² that passed our other checks, our DFT code's and VASP's sizes differed by over a quarter at 17 of 48 sites of Ni and 12 of 44 of Ir, against 4% of all others."], "caution": "Some of these results are doubtful; see the notes after them.", "structure": {"cell": {"a": 3.698, "b": 9.543, "c": 12.271}, "sites": [["Ti", "4c", 0, 0.138, 0.25], ["Ti", "8f", 0, 0.4307, 0.1182], ["Ni", "8f", 0, 0.2779, 0.5886], ["Si", "4c", 0, 0.8473, 0.25], ["Si", "8f", 0, 0.1089, 0.0429]], "relaxed_in": "r²SCAN", "starting_structure": "a guess, made by putting other elements into another crystal's structure, and relaxing or resizing it with learned potentials"}, "values": {"sites": {"Ti1": {"Vzz_1e21_V_per_m2": -2.5, "asymmetry": 0.88, "Vzz_axis": "along c (towards a neighbouring Si)", "isotope": "49Ti", "quadrupole_coupling_size_MHz": 14.9, "highest_NQR_line_MHz": 2.93}, "Ti2": {"Vzz_1e21_V_per_m2": -1.49, "asymmetry": 0.48, "Vzz_axis": "at 47° to its shortest bond (to Si)", "isotope": "49Ti", "quadrupole_coupling_size_MHz": 8.92, "highest_NQR_line_MHz": 1.87}, "Ni": {"Vzz_1e21_V_per_m2": 1.59, "asymmetry": 0.35, "isotope": "61Ni", "quadrupole_coupling_size_MHz": 6.23, "highest_NQR_line_MHz": 3.18}, "Si1": {"Vzz_1e21_V_per_m2": -1.21, "asymmetry": 0.92}, "Si2": {"Vzz_1e21_V_per_m2": 1.89, "asymmetry": 0.61}}}, "ground_state": {"method": "r²SCAN", "program": "our DFT code", "energy_above_hull_meV_per_atom": 34, "magnetic_order": "none"}, "notes_on_the_results": {"notes": ["At Ni, Si1 and Si2, a coarser mesh of k-points may change the gradient by up to a quarter, or by 0.04 × 10²¹ V/m² where it is small.", "Where the asymmetry is near 1, Vzz's sign and axis say little."]}, "run_times": {"this_property": ["Our DFT code, r²SCAN single point with electric field gradients, 2 runs (16 atoms): 11 s (480 k-points) and 23 s (882 k-points) on 16 vCPUs (AMD EPYC)."]}}